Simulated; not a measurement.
{"formula": "C4H5CdN2O4P", "space_group": "P2_1/c", "property": "band gap under pressure", "method": {"name": "r²SCAN+rVV10, from cells of slightly less and more volume with the shape and atoms relaxed, at 0 K", "program": "dft", "known_error": "In our tests of r²SCAN on nine mostly stiff crystals without moments, the gap's dE/d ln V was on average 1.0 eV from the measured one and its dE/dP 7 meV per GPa, though a soft crystal's error per GPa can be many times that."}, "notes": ["Its molecules, chains or layers are only weakly bound to one another, so the modulus, and any slope per GPa, is rough.", "The remaining notes are on the crystal's structure and ground state.", "The gap in r²SCAN+rVV10 is typically 20 to 30% too narrow, by our tests."], "values": {"gap_slope_with_pressure_meV_per_GPa": -76.0, "gap_slope_with_log_volume_eV": 1.96, "least_direct_gap_slope_with_log_volume_eV": 1.85, "hydrostatic_bulk_modulus_GPa": 25.8}, "structure": {"cell": {"a": 12.379, "b": 5.455, "c": 10.721, "beta": 93.21}, "sites": [["Cd", "4e", 0.1088, 0.0939, 0.2197], ["C", "4e", 0.2689, 0.7308, 0.3799], ["C", "4e", 0.3669, 0.0276, 0.2842], ["C", "4e", 0.3656, 0.6388, 0.4352], ["C", "4e", 0.4611, 0.5608, 0.8439], ["P", "4e", 0.137, 0.6052, 0.4158], ["O", "4e", 0.0564, 0.7427, 0.3276], ["O", "4e", 0.1266, 0.6605, 0.5534], ["O", "4e", 0.1408, 0.1686, 0.8906], ["O", "4e", 0.2037, 0.118, 0.6065], ["N", "4e", 0.2718, 0.577, 0.8028], ["N", "4e", 0.4611, 0.7423, 0.418], ["H", "4e", 0.1724, 0.5481, 0.1026], ["H", "4e", 0.1849, 0.1837, 0.5219], ["H", "4e", 0.3666, 0.0223, 0.9948], ["H", "4e", 0.3656, 0.1831, 0.2213], ["H", "4e", 0.4615, 0.5278, 0.1679]], "relaxed_in": "r²SCAN+rVV10", "starting_structure": "a measured one from the Crystallography Open Database"}, "ground_state": {"method": "r²SCAN+rVV10", "program": "dft", "energy_above_hull_meV_per_atom": 209, "band_gap_eV": 2.82, "magnetic_order": "none"}, "notes_on_the_results": {"notes": ["With 2% less and more volume (steps of 0.02 in ln V), and the shape and atoms relaxed, the pressure changes by +0.55 and −0.48 GPa, which is a bulk modulus of 25.8 GPa. Each 1% of volume changes a by 0.50%, b by 0.28% and c by 0.25%, and the angles too.", "The r²SCAN+rVV10 gap changes by −39 meV when squeezed and by +39 meV when stretched, so dE/d ln V is 1.96 eV and dE/dP is −76.0 meV per GPa.", "The least direct gap changes by −37 meV when squeezed and by +37 meV when stretched, so its dE/d ln V is 1.85 eV and its dE/dP is −71.6 meV per GPa."]}, "run_times": {"this_property": ["r²SCAN+rVV10 relaxation in a fixed cell, 9 runs (68 atoms, 60 k-points): from 28 s (1 step) to 2.4 min (9 steps) on 16 vCPUs, summing to 9.3 min.", "r²SCAN+rVV10 single point with band energies, 3 runs (68 atoms, 16 k-points, bands at 35 k-points): 20 to 48 s each on 16 vCPUs, summing to 90 s.", "Together these used 2.9 vCPU-hours."]}}